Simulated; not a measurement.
{"formula": "MgSb4Te7", "space_group": "P-3m1", "property": "band gap", "method": {"name": "HSE06, without phonons or spin–orbit coupling, but for the values that name the coupling", "program": "dft"}, "notes": ["The change that spin–orbit coupling makes to the gap is from HSE06 made self-consistent with it.", "The gap with the coupling is the one to compare with measurement.", "In our tests on 16 gaps under 4 eV, HSE06 with the coupling was 0.2 eV narrower than measured on average, and it can be 1 eV narrower in an ionic crystal."], "caution": "Some of these results are doubtful; see the notes after them.", "structure": {"cell": {"a": 4.283, "c": 24.042}, "sites": [["Mg", "1a", 0, 0, 0], ["Sb", "2d", "1/3", "2/3", 0.1529], ["Sb", "2d", "1/3", "2/3", 0.4178], ["Te", "1b", 0, 0, 0.5], ["Te", "2c", 0, 0, 0.2222], ["Te", "2d", "1/3", "2/3", 0.6527], ["Te", "2d", "1/3", "2/3", 0.9318]], "relaxed_in": "r²SCAN+rVV10", "starting_structure": "a calculated one, made by putting other elements into a structure from the Materials Project or the Crystallography Open Database and relaxing it with the learned potential PET-OMat"}, "values": {"band_gap_eV": 0.57, "gap_type": "direct", "valence_top_at": "Γ", "conduction_bottom_at": "Γ", "least_direct_gap_eV": 0.57, "band_gap_with_spin_orbit_eV": 0.11, "least_direct_gap_with_spin_orbit_eV": 0.11}, "ground_state": {"method": "r²SCAN+rVV10", "program": "dft", "energy_above_hull_meV_per_atom": 10, "band_gap_eV": 0.43, "band_gap_with_spin_orbit_eV": 0.0, "magnetic_order": "none"}, "notes_on_the_results": {"notes": ["In so narrow a gap the coupling may have inverted the bands, which this calculation doesn't check."], "on_the_method": {"known_error": "In our tests on 27 semiconductors to which it gave under 1 eV, HSE06 missed the measured gap by 0.2 eV on average."}}, "run_times": {"this_property": ["HSE06 single point with band energies, 2 runs (12 atoms): 41 s (25 k-points, bands at 6 k-points) and 95 s (98 k-points, bands at 5 k-points) on 16 vCPUs (AMD EPYC).", "HSE06+SOC single point (12 atoms, 25 k-points): 2.3 min on 16 vCPUs (AMD EPYC).", "HSE06+SOC single point with band energies, 4 runs (12 atoms, 25 k-points): from 4.7 min (bands at 4 k-points) to 5.3 min (bands at 9 k-points) on 16 vCPUs (AMD EPYC), summing to 20 min.", "Together these used 6.6 vCPU-hours."]}}